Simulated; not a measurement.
{"formula": "Nb5Si3", "space_group": "I4/mcm", "property": "a calculation that gave no result", "of": {"calculation": "a search for hops in a learned potential", "settings": {"ion": "Nb", "by": "vacancy"}}, "method": {"name": "a search for hops in a learned potential, for the crystal as relaxed in r²SCAN", "program": "UPET 0.3.1, and the DFT code"}, "notes": ["The remaining notes are on the crystal's structure and ground state.", "A real form can lie above another if it is made at high pressure or temperature. DFT can also misrank two forms, as r²SCAN puts rutile above anatase, and hcp Co above bcc."], "caution": "The crystal's structure or ground state is in some doubt; see the notes after the results.", "structure": {"cell": {"a": 10.05, "c": 5.063}, "sites": [["Nb", "4b", 0, 0.5, 0.25], ["Nb", "16k", 0.0761, 0.219, 0], ["Si", "4a", 0, 0, 0.25], ["Si", "8h", 0.1645, 0.6645, 0]], "relaxed_in": "r²SCAN", "starting_structure": "a measured one from the Crystallography Open Database"}, "ground_state": {"method": "r²SCAN", "program": "dft", "energy_above_hull_meV_per_atom": 44, "magnetic_order": "none"}, "notes_on_the_results": {"notes": ["No barrier is given for Nb by vacancies in all three directions, since the lowest path that was found between Nb's own sites needs a hop of 3.24 Å, while Si's lie 2.65 Å from them, so that a cycle of jumps through those, which isn't tried, may be lower. So DFT had no sound path to calculate. The search ran in the learned potential PET-MAD, in a supercell of 48 atoms that repeats every 10.0 Å, with the crystal's lattice held. The vacancy and its saddles were then relaxed again in a cell of 288 atoms (17.6 Å), whose energies are given. The vacancy is lowest at Nb1. It is 0.73 eV higher at Nb2. Energies are counted from the vacancy's lowest form. The vacancy's lowest hops are one from Nb1 to Nb1, of 2.53 Å along c, with its saddle at 1.01 eV; one from Nb2 to Nb2, of 2.91 Å along ⟨110⟩, at 2.36 eV; one from Nb2 to Nb2, of 2.96 Å in the ac plane, at 2.89 eV; one from Nb1 to Nb2, of 3.19 Å, at 3.30 eV; one from Nb2 to Nb2, of 3.24 Å, at 4.06 eV. Of 8 candidate hops, 5 were followed to a saddle. As the potential relaxes them, without DFT, the hops that it followed to a saddle cross the crystal in all three directions at 4.06 eV, which fails a check and may be far off. That figure doesn't count as a value. Every barrier, place, length and energy here, but the perfect crystal's, comes from structures that the learned potential relaxed and DFT didn't. In the supercell the potential has 1.12 eV for the saddle that limits its own easiest path, and on the same structures, with no atom moved, a second potential, PET-OMat, has 1.17 eV.", "The remaining notes are on the crystal's structure and ground state.", "The crystal lies 44 meV per atom above another structure of this formula, a measured one (COD 1528784) in space group I4/mcm too but with its atoms arranged differently."]}, "run_times": {"this_calculation": ["The learned potential PET-MAD, relaxations and nudged elastic bands for a vacancy's hops, then single points of the smaller cell in PET-OMat (47 atoms, at least 5 paths, minima and saddles relaxed again with 287 atoms): 4.1 min on 16 vCPUs (AMD EPYC)."]}}